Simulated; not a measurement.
{"formula": "AgCuZnSnTe4", "space_group": "I-4", "property": "point defect", "of": {"defect": "interstitial H"}, "method": {"name": "HSE06 supercell at one k-point, with the atoms held where r²SCAN+rVV10 left them after a search in PBEsol, and corrected for its size", "program": "VASP 6.6.1, with our DFT code for the band gap and the permittivities, and pydefect 0.10.1 for the correction", "known_error": "Hydrogen's levels were 0.09 eV from measured ones on average in eight semiconductors; those tests had no host whose gap r²SCAN closes."}, "notes": ["Charges from +1 to −1 were calculated, in a supercell of 48 atoms whose images lie 11.6 Å apart. There, at one mean-value k-point, away from Γ, VASP relaxed eleven defect structures with PBEsol, and then, with r²SCAN+rVV10, the best at each charge that the defect held. A relaxation stops, often at its first step in the second functional, once it is predicted to gain under 4 meV more in the first or 8 meV in the second, and that gain is counted. One that runs out of steps may have up to 50 meV left. The size correction (after Kumagai and Oba) uses a static permittivity of 10.8 to 11.4 by axis, from our DFT code's perturbation theory with r²SCAN. That functional gives this crystal next to no gap, so the permittivity is a rough one, from a coarse k-mesh that avoids the points of high symmetry, and with the response to a field in HSE06.", "A shallow level's depth isn't the hybrid's own, since the model takes its mass and permittivity from the study in r²SCAN.", "The remaining notes are on the crystal's structure and ground state.", "r²SCAN+rVV10 puts Cu's and Ag's filled d levels too high, so such a compound's gap is typically 0.6 to 1.1 eV too narrow, and can close."], "caution": "Some of these results are doubtful; see the notes after them.", "structure": {"cell": {"a": 6.198, "c": 12.423}, "sites": [["Ag", "2a", 0, 0, 0], ["Cu", "2b", 0, 0, 0.5], ["Zn", "2c", 0, 0.5, 0.25], ["Sn", "2d", 0, 0.5, 0.75], ["Te", "8g", 0.2263, 0.2468, 0.3807]], "relaxed_in": "r²SCAN+rVV10", "starting_structure": "a calculated one from the Open Quantum Materials Database"}, "values": {"host_band_gap_eV": 0.44, "stable_charges": [1, 0], "transition_levels": [{"charges": "+1/0", "above_valence_band_eV": 0.44, "below_conduction_band_eV": 0.0, "kind": "shallow donor"}]}, "ground_state": {"method": "r²SCAN+rVV10", "program": "our DFT code", "energy_above_hull_meV_per_atom": 26, "magnetic_order": "none"}, "notes_on_the_results": {"notes": ["VASP then ran HSE06 on three of the defect's structures and on the perfect cell, with the atoms held. Those are the states that were stable in r²SCAN or might become so, and the hybrid hasn't tested any other charge. The valence-band top is the perfect cell's highest level, moved by r²SCAN's step from its k-point to the true top, and the gap of 0.4 eV is HSE06's by our DFT code. Spin–orbit coupling is left out, and may narrow that gap by up to a few tenths of an eV.", "As the Fermi level rises through the gap, the defect's charge goes from +1 to 0. (+1/0) is shallow: no deeper state of its electron was found, and a hydrogen-like model with a calculated band mass of 0.088 free-electron masses binds it by under 0.01 eV. No negative state was found to be stable in the gap (though the crossing (+1/−1) lies only 0.25 eV inside the conduction band).", "Counting from the valence-band top, the study from r²SCAN+rVV10's energies, in the same gap, has (+1/0) shallow, under 0.01 eV from the conduction-band bottom by a hydrogen-like model.", "At a charge of +1, it has 1 Te at 1.76 Å and 1 Ag at 1.91 Å.", "Only its likeliest places were calculated, so a lower one may have been missed. With so narrow a gap in r²SCAN the bands are far from parabolic, so the band mass is rough, and so is a shallow level's depth. Only the nearest neighbours are listed, so longer bonds may be left out.", "In r²SCAN+rVV10 the crystal's bands meet or nearly do, so its step to the valence-band top is rough."]}, "run_times": {"this_property": ["Our DFT code, r²SCAN single point, 2 runs (8 atoms): 9 s (36 k-points) and 49 s (432 k-points) on 4 vCPUs (Intel Xeon).", "Our DFT code, r²SCAN single point with band energies, 3 runs (8 atoms): from 30 s (75 k-points, bands at 4 k-points) to 54 s (200 k-points, bands at 143 k-points) on 4 vCPUs, summing to 1.9 min.", "Our DFT code, r²SCAN single point with band energies (8 atoms, 200 k-points, bands at 476 k-points): 4 s on one H100 GPU.", "Our DFT code, HSE06 single point with band energies, 2 runs (8 atoms, 75 k-points): 65 s (bands at 3 k-points) and 1.9 min (bands at 2 k-points) on 16 vCPUs (AMD EPYC).", "Our DFT code, HSE06 single point (8 atoms, 75 k-points): 60 s on 16 vCPUs (Intel Xeon 6975P-C).", "Our DFT code, r²SCAN DFPT permittivity and Born charges with their ground state, stopped by an error (8 atoms, 32 k-points): 14 s on 16 vCPUs (AMD EPYC).", "Our DFT code, HSE06 DFPT permittivity and Born charges with their ground state (8 atoms, 32 k-points): 26 min on 16 vCPUs (Intel Xeon 6975P-C).", "Our DFT code, r²SCAN DFPT Γ-point phonons with their ground state (8 atoms, 32 k-points): 63 min on 4 vCPUs (Intel Xeon 6975P-C).", "pydefect, finite-size charge corrections, 13 runs: 2 to 4 s each on 4 vCPUs, summing to 37 s.", "Its runs, timed or not, include those on the perfect crystal, and the semilocal search for the defect's structures."]}}